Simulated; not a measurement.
{"formula": "Ba2TbTaO6", "space_group": "Fm-3m", "property": "relaxed structure and formation energy", "method": {"name": "r²SCAN", "program": "our DFT code", "known_error": "On compounds of trivalent lanthanides with 4f in the core in our tests, it missed measured volumes by 1.5% and five formation enthalpies by 0.1 eV per atom on average. Its competing phases and elements may have used any of our builds. Put on one zero, their energies agreed within 0.13 meV per atom in nine of ten, but about one magnetic run in fifty ended in another state."}, "notes": ["A learned potential took the relaxation's first steps, and DFT finished it. No distortion of lower symmetry was looked for, except any that an order of spins or orbitals brings, so the crystal may be unstable against one.", "The values with spin–orbit coupling rest on a further run, with no atom moved. All the others leave it out. In our tests on six compounds, our DFT code and VASP differed by 0.01 eV per atom on average in the coupling's effect on the formation energy.", "The hull is built from a list of measured and predicted phases of these elements, in the same method. Most of those were relaxed by a learned potential and then loosely by DFT, which in a few left the potential's cell as it was.", "The formation energy is relative to bcc Ba, hcp Tb (taken without spin, though weak 5d moments would lower that metal by about 20 meV per atom in r²SCAN with 4f frozen), bcc Ta and O₂ molecules.", "The relaxed crystal is itself among the listed phases, one from the Materials Project.", "Tb is calculated as trivalent, with its 4f electrons held in the core, so their moment and levels are left out. Its PAW file is pslibrary's, regenerated with an added f projector that was set by agreement with VASP.", "Holding 4f in the core leaves false steps in formation energy from one lanthanide to the next. In our tests against measurement, and relative to La₂O₃, the sesquioxides in plain r²SCAN are bound too weakly by 0.4 eV for each Pr, 0.25 for Nd and 0.1 for Sm, and too strongly by up to 0.1 for Tb to Er and 0.2 for Tm. Gd's and Lu's, with 4f in the valence, are 0.15 and 0.2 too weak on that scale. The steps are smaller in alloys. The energy above the hull mostly cancels these steps. A frozen 4f shell overstates the lanthanides' contraction. In our r²SCAN tests against measured cells, insulators' volumes were typically 2% too large with Pr or Nd and 1 to 2% too small with Dy to Tm, against 0.5% too large with Y, La or Lu. Tb's filled 4f level can really lie above the anions' bands, and narrow the gap greatly. Tb₂O₃'s measured optical gap is 3.8 eV (quoted by Gillen et al., arXiv:1208.0503), while in our test HSE06 gave 5.1 with Tb's 4f shell frozen.", "The gap in r²SCAN is usually too narrow, unless a real 4f level lies inside it.", "With spin–orbit coupling a gap in r²SCAN is usually too narrow, so it needn't be nearer the real one than the gap without.", "Its values with spin–orbit coupling are our DFT code's without it, plus the changes that VASP finds in r²SCAN, since our DFT code can't add it with our PAW files that hold 4f electrons in the core."], "values": {"formation_energy_eV_per_atom": -3.468, "energy_above_hull_meV_per_atom": 0, "band_gap_eV": 3.99, "gap_is_direct": true, "least_direct_gap_eV": 3.99, "density_g_per_cm3": 7.73, "volume_Å3_per_atom": 15.27, "magnetic_order_without_4f_moments": "none", "formation_energy_with_spin_orbit_eV_per_atom": -3.455, "band_gap_with_spin_orbit_eV": 3.88, "least_direct_gap_with_spin_orbit_eV": 3.88, "dimensions_of_bonding": 3, "is_polar": false, "nearest_neighbours_Å": {"Ta–O": 1.99, "Tb–O": 2.25, "Ba–O": 3.0}, "neighbours": {"Ba": "12 O at 3.00 Å [BaO₁₂ cuboctahedron]", "Tb": "6 O at 2.25 Å [TbO₆ octahedron]", "Ta": "6 O at 1.99 Å [TaO₆ octahedron]", "O": "1 Ta at 1.99 Å, 1 Tb at 2.25 Å and 4 Ba at 3.00 Å"}, "shortest_distances_of_other_pairs_Å": {"Ba–Tb": 3.67, "Ba–Ta": 3.67}, "lowest_mixture_of_other_formulas": [{"formula": "Ba4Ta2O9", "space_group": "P6_3/m", "share_of_atoms": 0.75, "formation_energy_eV_per_atom": -3.232, "structure_is_from": "the Materials Project"}, {"formula": "Tb2O3", "space_group": "Ia-3", "share_of_atoms": 0.25, "formation_energy_eV_per_atom": -3.871, "structure_is_from": "the Materials Project"}], "energy_above_that_mixture_meV_per_atom": -76}, "structure": {"cell": {"a": 8.484}, "sites": [["Ba", "8c", 0.25, 0.25, 0.25], ["Tb", "4a", 0, 0, 0], ["Ta", "4b", 0.5, 0.5, 0.5], ["O", "24e", 0.2651, 0, 0]], "relaxed_in": "r²SCAN", "before_relaxation": {"source": "a calculated one from the Materials Project", "space_group": "Fm-3m", "cell": {"a": 8.56}, "sites": [["Ba", "8c", 0.25, 0.25, 0.25], ["Tb", "4a", 0, 0, 0], ["Ta", "4b", 0.5, 0.5, 0.5], ["O", "24e", 0.2648, 0, 0]]}}, "notes_on_the_results": {"notes": ["Through its 12 O, Ba shares faces with 6 Ba, 4 Tb and 4 Ta, and corners with 12 Ba. Through its 6 O, Tb shares faces with 8 Ba, and corners with 6 Ta. Through its 6 O, Ta shares faces with 8 Ba, and corners with 6 Tb.", "Another structure of this formula, one built by analogy with a form of Ba₂CeTaO₆, in space group C2/m, lies 3 meV per atom below the crystal, which counts as a tie, and has nearly the same volume.", "No moments survive from a start with parallel spins.", "The band gap is direct, at Γ.", "In VASP's r²SCAN, the gap with spin–orbit coupling is 3.88 eV, against 3.99 eV without it. Its band edges weren't searched for again with spin–orbit coupling, so its gap with that may be too wide."]}, "run_times": {"relaxation_and_ground_state": ["The learned potential PET-OMat, first guess at the structure, which DFT may not use (10 atoms): 11 s on 4 vCPUs (AMD EPYC).", "Our DFT code, r²SCAN single point, 2 runs (10 atoms): 7 s (4×4×4 k-mesh, spin-polarised) and 13 s (7×7×7 k-mesh) on 4 vCPUs (Intel Xeon).", "Our DFT code, r²SCAN relaxation (10 atoms, 4×4×4 k-mesh, 4 steps): 15 s on 4 vCPUs (Intel Xeon).", "Our DFT code, r²SCAN single point with band energies, 2 runs (10 atoms, 4×4×4 k-mesh): 5 s (bands at 2 k-points) and 8 s (bands at 32 k-points) on 4 vCPUs (Intel Xeon)."]}}